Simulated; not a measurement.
{"formula": "BiNiO3", "space_group": "P2_1/m", "property": "electric field gradients and quadrupole couplings", "method": {"name": "r²SCAN+U (U = 2.4 eV on Ni)", "program": "our DFT code", "known_error": "In our tests on 74 crystals, none a known magnet or with a U, 83 quadrupole couplings lay typically 10% from the measured ones, but small ones can be far off, and in four salts with nearly degenerate d orbitals Fe's Mössbauer splittings were mostly 1.6 to 3 times too large."}, "notes": ["The gradients are for atoms at rest. Vzz is the tensor's principal value of largest size. A coupling is the size of eQVzz/h, for the isotope's tabulated quadrupole moment Q (Stone, IAEA, INDC(NDS)-0833, 2021, and for Bi arXiv:2503.19488). A site's number counts its element's sites in the structure's order. The gradients are calculated with harder PAW data than usual, which can change the gradients at elements other than Bi by about a tenth.", "Spin–orbit coupling is left out, which can move the gradients at and beside Bi. In our tests it moved some heavy elements' by next to nothing, and Bi's in Bi₂Se₃ by over half.", "The gradients are those of the magnetic state, whose order, uneven filling of the orbitals or slight distortion can give a site a gradient or an asymmetry that the structure's symmetry forbids. Where it makes a site's atoms differ, the largest is given. An NQR line leaves out the hyperfine field of that order, which would split it.", "The remaining notes are on the crystal's structure and ground state.", "In our tests on oxides of divalent Mn or Ni, the gap in r²SCAN with a U was mostly too narrow, by up to 1.8 eV.", "r²SCAN+U can choose the wrong magnetic order, or give one to a crystal that really has none."], "caution": "Some of these results are doubtful; see the notes after them.", "structure": {"cell": {"a": 5.318, "b": 7.748, "c": 5.621, "beta": 90.49}, "sites": [["Bi", "2e", 0.0173, 0.25, 0.449], ["Bi", "2e", 0.4704, 0.25, 0.9333], ["Ni", "2a", 0, 0, 0], ["Ni", "2d", 0.5, 0, 0.5], ["O", "2e", 0.6121, 0.25, 0.5728], ["O", "2e", 0.8515, 0.25, 0.0304], ["O", "4f", 0.199, 0.0685, 0.7061], ["O", "4f", 0.3207, 0.0668, 0.1816]], "relaxed_in": "r²SCAN+U (U = 2.4 eV on Ni)", "starting_structure": "a calculated one from the Materials Project"}, "values": {"sites": {"Bi1": {"Vzz_1e21_V_per_m2": -26.0, "asymmetry": 0.15, "Vzz_axis": "at 39° to its shortest bond (to O)", "isotope": "209Bi", "quadrupole_coupling_size_MHz": 266, "highest_NQR_line_MHz": 44.2}, "Bi2": {"Vzz_1e21_V_per_m2": 25.1, "asymmetry": 0.78, "Vzz_axis": "along b", "isotope": "209Bi", "quadrupole_coupling_size_MHz": 257, "highest_NQR_line_MHz": 40.6}, "Ni1": {"Vzz_1e21_V_per_m2": -1.17, "asymmetry": 0.93, "isotope": "61Ni", "quadrupole_coupling_size_MHz": 4.58, "highest_NQR_line_MHz": 2.6}, "Ni2": {"Vzz_1e21_V_per_m2": -1.77, "asymmetry": 0.79, "isotope": "61Ni", "quadrupole_coupling_size_MHz": 6.94, "highest_NQR_line_MHz": 3.82}, "O1": {"Vzz_1e21_V_per_m2": 7.48, "asymmetry": 0.65, "isotope": "17O", "quadrupole_coupling_size_MHz": 4.63, "highest_NQR_line_MHz": 1.3}, "O2": {"Vzz_1e21_V_per_m2": 11.4, "asymmetry": 0.6, "isotope": "17O", "quadrupole_coupling_size_MHz": 7.04, "highest_NQR_line_MHz": 1.99}, "O3": {"Vzz_1e21_V_per_m2": 4.5, "asymmetry": 0.7, "isotope": "17O", "quadrupole_coupling_size_MHz": 2.78, "highest_NQR_line_MHz": 0.774}, "O4": {"Vzz_1e21_V_per_m2": 8.93, "asymmetry": 0.53, "isotope": "17O", "quadrupole_coupling_size_MHz": 5.53, "highest_NQR_line_MHz": 1.58}}}, "ground_state": {"method": "r²SCAN+U", "program": "our DFT code", "energy_above_hull_meV_per_atom": 33, "magnetic_order": "antiferromagnetic"}, "notes_on_the_results": {"notes": ["By Löwdin's projections, Bi1's p orbital along the axis of Vzz holds 0.57 electrons, and the two across it 0.53 each on average; Bi2's p orbital along the axis of Vzz holds 0.55 electrons, and the two across it 0.57 each on average. These counts move charge from anions to cations, so they compare only between sites with like neighbours, and to about 0.03 electron. In our tests an imbalance of under 0.2 electron followed the gradient poorly.", "The gradient at Ni1 and Ni2 is less sure than the known error says. In our repeats of gradients over 0.3 × 10²¹ V/m² that passed our other checks, our DFT code's and VASP's sizes differed by over a quarter at 17 of 48 sites of Ni and 12 of 44 of Ir, against 4% of all others.", "Where the asymmetry is near 1, Vzz's sign and axis say little."]}, "run_times": {"this_property": ["Our DFT code, r²SCAN+U single point with electric field gradients (20 atoms, 168 k-points, spin-polarised, 800 eV cutoff): 2.4 min on 16 vCPUs (AMD EPYC).", "Our DFT code, r²SCAN+U single point (20 atoms, 168 k-points, spin-polarised): 80 s on 16 vCPUs (AMD EPYC).", "Together these used 59 vCPU-minutes."]}}